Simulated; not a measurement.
{"formula": "RuGa", "space_group": "Pm-3m", "property": "surface energy and work function", "of": {"face": "(1 0 0)", "terminations": ["Ga, with Ru at 1.50 Å beneath it as cut", "Ru, with Ga at 1.50 Å beneath it as cut"]}, "method": {"name": "r²SCAN on a slab", "program": "dft", "known_error": "In our r²SCAN tests, work functions were 0.2 eV too low on average and up to 0.7 (37 faces of 16 crystals), and five elements' mean surface energies within 21% of measurement; compounds' are untested."}, "notes": ["The surface stress is rough: in our test on one face of a metal, it went from 0.8 to 1.9 N/m with the mesh and the thickness.", "The cut breaks 44.5 Ru–Ga (2.60 Å), 11.1 Ga–Ga (3.00 Å) and 11.1 Ru–Ru (3.00 Å) bonds per nm², for the two new faces together.", "The slab's two sides differ, so its energy and stress are their means, and any pair of numbers is in the order of the terminations.", "The slab is bare and stoichiometric. A learned potential (PET-OMat) chose its cut and starting positions, from which r²SCAN relaxed it, with its middle held. A reconstruction may have been missed, and no other thickness was tried."], "caution": "The crystal's structure or ground state is in some doubt; see the notes after the results.", "structure": {"cell": {"a": 2.998}, "sites": [["Ru", "1a", 0, 0, 0], ["Ga", "1b", 0.5, 0.5, 0.5]], "relaxed_in": "r²SCAN", "starting_structure": "a measured one from the Crystallography Open Database", "slab": {"atoms": 20, "thickness_A": 15.0, "surface_cell": {"a": 4.24, "b": 4.24, "gamma": 90.0}}}, "values": {"mean_surface_energy_J_per_m2": 2.5, "work_function_eV": [3.31, 4.68], "mean_tensile_surface_stress_averaged_over_directions_N_per_m": -0.7, "outer_atoms_move_out_from_slab_middle_A": [{"Ga": -0.17}, {"Ru": -0.08}]}, "ground_state": {"method": "r²SCAN", "program": "dft", "energy_above_hull_meV_per_atom": 5, "magnetic_order": "none"}, "notes_on_the_results": {"notes": ["Relaxing doubles the face's cell.", "Another cut of this face gives 2.42 J/m².", "The remaining notes are on the crystal's structure and ground state.", "Learned potentials relaxed some other structures of this formula and put them higher, and DFT didn't calculate them, so one may still be lower."]}, "run_times": {"this_property": ["The learned potential PET-OMat, first guess at the structure, which DFT may not use (2 atoms): 6 s on 4 vCPUs (Intel Xeon).", "The learned potential PET-OMat, screening and relaxations of candidate slabs, 3 runs (at most 112 atoms): from 24 s (1 face) to 66 s (7 faces) on 16 vCPUs, summing to 1.9 min.", "r²SCAN relaxation in a fixed cell (14 atoms, 117 k-points, cell with vacuum, 4 steps): 37 s on 4 vCPUs (Intel Xeon 6975P-C).", "r²SCAN relaxation in a fixed cell, 4 runs (cell with vacuum): from 12 s (20 atoms, 81 k-points, 4 steps) to 43 s (20 atoms, 81 k-points, 5 steps) on 16 vCPUs (AMD EPYC), summing to 1.8 min.", "r²SCAN single point, 5 runs: from 16 s (2 atoms, 7,657 k-points) to 48 s (4 atoms, 3,952 k-points) on 4 vCPUs (AMD EPYC), summing to 2.5 min.", "r²SCAN single point, 4 runs (cell with vacuum): from 19 s (20 atoms, 169 k-points) to 61 s (36 atoms, 104 k-points) on 16 vCPUs (AMD EPYC), summing to 2.3 min.", "Together these used 1.8 vCPU-hours.", "These runs were for 5 cuts of its faces together."]}}